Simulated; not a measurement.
{"series": "Ions by the loss of OH from the acids RCOOH, in the gas", "what_changes": "the group R", "about": "These values are gathered from the members' own records, and the series may have further members that aren't given here. A pair of members is compared in the methods that have both. The methods disagree on it if two put it in opposite orders, each by more than any stated margin, and it's otherwise too close to tell if one is within that margin. Signs are counted likewise. A percentage is null where the mean size is within the margin. Agreement between methods doesn't show that they're right.", "quantities": [{"quantity": "the threshold at 0 K of dissociative attachment, with the electron on what is lost, in eV", "methods_and_checks": ["A threshold is the least energy that an electron has to bring for the parts at rest, with no barrier or resonance calculated, and a negative one means that the step gives out energy. Single points in PySCF, in a triple-zeta basis with diffuse functions (quadruple zeta for CCSD(T)), on ωB97X-D3(BJ) structures, with a shared spin–orbit shift and, unless the value is vertical, zero-point energy. A member may never have been made. Each ion has the lowest form that any start reached. Other isomers weren't searched for, and may lie lower. Thresholds of attachment aren't checked against measurements."], "members": [{"member": "e⁻ + HCOOH → HCO + OH⁻", "ωB97M-V": 2.94, "PBE0-D3(BJ)": 3.05, "r²SCAN-D4": 2.93, "B2GP-PLYP-D3(BJ)": 2.82, "CCSD(T)": 2.83}, {"member": "e⁻ + AcOH → CH3CO + OH⁻", "ωB97M-V": 2.95, "PBE0-D3(BJ)": 3.03, "r²SCAN-D4": 2.91, "B2GP-PLYP-D3(BJ)": 2.82, "CCSD(T)": 2.85}, {"member": "e⁻ + EtCOOH → CH3CH2CO + OH⁻", "ωB97M-V": 2.96, "PBE0-D3(BJ)": 3.03, "r²SCAN-D4": 2.92, "B2GP-PLYP-D3(BJ)": 2.83, "CCSD(T)": 2.85}, {"member": "e⁻ + nPrCOOH → CH3CH2CH2CO + OH⁻", "ωB97M-V": 2.95, "PBE0-D3(BJ)": 3.02, "r²SCAN-D4": 2.91, "B2GP-PLYP-D3(BJ)": 2.81, "CCSD(T)": 2.85}, {"member": "e⁻ + tBuCOOH → (CH3)3CCO + OH⁻", "ωB97M-V": 2.92, "PBE0-D3(BJ)": 2.98, "r²SCAN-D4": 2.87, "B2GP-PLYP-D3(BJ)": 2.78, "CCSD(T)": 2.81}, {"member": "e⁻ + CF3COOH → CF3CO + OH⁻", "ωB97M-V": 2.97, "PBE0-D3(BJ)": 3.06, "r²SCAN-D4": 2.95, "B2GP-PLYP-D3(BJ)": 2.84, "CCSD(T)": 2.86}, {"member": "e⁻ + PhCOOH → C7H5O (SMILES O=[C]c1ccccc1) + OH⁻", "ωB97M-V": 2.98, "PBE0-D3(BJ)": 3.04, "r²SCAN-D4": 2.92, "B2GP-PLYP-D3(BJ)": 2.84, "CCSD(T)": 2.87}], "agreement": {"margin": 0.05, "all methods": {"on_each_member's_sign": {"agree": 7, "disagree": 0}, "on_each_pair's_order": {"agree": 0, "disagree": 0, "too_close_to_tell": 21}}, "PBE0-D3(BJ) against ωB97M-V": {"on_each_member's_sign": {"agree": 7, "disagree": 0}, "on_each_pair's_order": {"agree": 1, "disagree": 0, "too_close_to_tell": 20}, "mean_difference": 0.0771, "mean_absolute_difference_as_percent_of_the_mean_size": 2.6, "mean_absolute_difference_in_changes_between_members_as_percent_of_their_mean_size": null}, "r²SCAN-D4 against ωB97M-V": {"on_each_member's_sign": {"agree": 7, "disagree": 0}, "on_each_pair's_order": {"agree": 0, "disagree": 0, "too_close_to_tell": 21}, "mean_difference": -0.0371, "mean_absolute_difference_as_percent_of_the_mean_size": 1.3, "mean_absolute_difference_in_changes_between_members_as_percent_of_their_mean_size": null}, "B2GP-PLYP-D3(BJ) against ωB97M-V": {"on_each_member's_sign": {"agree": 7, "disagree": 0}, "on_each_pair's_order": {"agree": 1, "disagree": 0, "too_close_to_tell": 20}, "mean_difference": -0.133, "mean_absolute_difference_as_percent_of_the_mean_size": 4.5, "mean_absolute_difference_in_changes_between_members_as_percent_of_their_mean_size": null}, "CCSD(T) against ωB97M-V": {"on_each_member's_sign": {"agree": 7, "disagree": 0}, "on_each_pair's_order": {"agree": 1, "disagree": 0, "too_close_to_tell": 20}, "mean_difference": -0.107, "mean_absolute_difference_as_percent_of_the_mean_size": 3.6, "mean_absolute_difference_in_changes_between_members_as_percent_of_their_mean_size": null}}}, {"quantity": "the threshold at 0 K of dissociative ionisation, in eV", "methods_and_checks": ["A threshold is the least energy that an electron has to bring for the parts at rest, with no barrier or resonance calculated, and a negative one means that the step gives out energy. Single points in PySCF, in a triple-zeta basis with diffuse functions (quadruple zeta for CCSD(T)), on ωB97X-D3(BJ) structures, with a shared spin–orbit shift and, unless the value is vertical, zero-point energy. A member may never have been made. Each ion has the lowest form that any start reached. Other isomers weren't searched for, and may lie lower. The check that follows covers only the members that are marked as within it. On 16 measured thresholds of dissociative ionisation (of halomethanes, three hydrides and three carbonyls), ωB97M-V is off by a mean of 0.25 eV (2.1%), which passes the limit of 3% that was set beforehand, as do its trends."], "members": [{"member": "e⁻ + HCOOH → HCO⁺ + OH + 2 e⁻", "note": "It's within the check.", "ωB97M-V": 12.84, "PBE0-D3(BJ)": 13.03, "r²SCAN-D4": 12.99, "B2GP-PLYP-D3(BJ)": 12.74, "CCSD(T)": 12.73}, {"member": "e⁻ + AcOH → CH3CO⁺ + OH + 2 e⁻", "note": "It's within the check.", "ωB97M-V": 11.57, "PBE0-D3(BJ)": 11.65, "r²SCAN-D4": 11.59, "B2GP-PLYP-D3(BJ)": 11.49, "CCSD(T)": 11.56}, {"member": "e⁻ + EtCOOH → CH3CH2CO⁺ + OH + 2 e⁻", "note": "It's within the check.", "ωB97M-V": 11.38, "PBE0-D3(BJ)": 11.45, "r²SCAN-D4": 11.39, "B2GP-PLYP-D3(BJ)": 11.29, "CCSD(T)": 11.38}, {"member": "e⁻ + nPrCOOH → CH3CH2CH2CO⁺ + OH + 2 e⁻", "note": "It's within the check.", "ωB97M-V": 11.25, "PBE0-D3(BJ)": 11.3, "r²SCAN-D4": 11.24, "B2GP-PLYP-D3(BJ)": 11.15, "CCSD(T)": 11.26}, {"member": "e⁻ + tBuCOOH → (CH3)3CCO⁺ + OH + 2 e⁻", "note": "It's within the check.", "ωB97M-V": 11.03, "PBE0-D3(BJ)": 11.05, "r²SCAN-D4": 10.99, "B2GP-PLYP-D3(BJ)": 10.92, "CCSD(T)": 11.03}, {"member": "e⁻ + CF3COOH → CF3CO⁺ + OH + 2 e⁻", "note": "It's within the check.", "ωB97M-V": 13.22, "PBE0-D3(BJ)": 13.35, "r²SCAN-D4": 13.29, "B2GP-PLYP-D3(BJ)": 13.18, "CCSD(T)": 13.19}], "agreement": {"margin": 0.05, "all methods": {"on_each_member's_sign": {"agree": 6, "disagree": 0}, "on_each_pair's_order": {"agree": 15, "disagree": 0}}, "PBE0-D3(BJ) against ωB97M-V": {"on_each_member's_sign": {"agree": 6, "disagree": 0}, "on_each_pair's_order": {"agree": 15, "disagree": 0}, "mean_difference": 0.09, "mean_absolute_difference_as_percent_of_the_mean_size": 0.8, "mean_absolute_difference_in_changes_between_members_as_percent_of_their_mean_size": 6.9}, "r²SCAN-D4 against ωB97M-V": {"on_each_member's_sign": {"agree": 6, "disagree": 0}, "on_each_pair's_order": {"agree": 15, "disagree": 0}, "mean_difference": 0.0333, "mean_absolute_difference_as_percent_of_the_mean_size": 0.4, "mean_absolute_difference_in_changes_between_members_as_percent_of_their_mean_size": 7.5}, "B2GP-PLYP-D3(BJ) against ωB97M-V": {"on_each_member's_sign": {"agree": 6, "disagree": 0}, "on_each_pair's_order": {"agree": 15, "disagree": 0}, "mean_difference": -0.0867, "mean_absolute_difference_as_percent_of_the_mean_size": 0.7, "mean_absolute_difference_in_changes_between_members_as_percent_of_their_mean_size": 2.6}, "CCSD(T) against ωB97M-V": {"on_each_member's_sign": {"agree": 6, "disagree": 0}, "on_each_pair's_order": {"agree": 15, "disagree": 0}, "mean_difference": -0.0233, "mean_absolute_difference_as_percent_of_the_mean_size": 0.2, "mean_absolute_difference_in_changes_between_members_as_percent_of_their_mean_size": 4.4}}}, {"quantity": "the threshold at 0 K of dissociative attachment, with the electron on what remains, in eV", "methods_and_checks": ["A threshold is the least energy that an electron has to bring for the parts at rest, with no barrier or resonance calculated, and a negative one means that the step gives out energy. Single points in PySCF, in a triple-zeta basis with diffuse functions (quadruple zeta for CCSD(T)), on ωB97X-D3(BJ) structures, with a shared spin–orbit shift and, unless the value is vertical, zero-point energy. A member may never have been made. Each ion has the lowest form that any start reached. Other isomers weren't searched for, and may lie lower. Thresholds of attachment aren't checked against measurements."], "members": [{"member": "e⁻ + HCOOH → HCO⁻ + OH", "ωB97M-V": 4.29, "PBE0-D3(BJ)": 4.4, "r²SCAN-D4": 4.32, "B2GP-PLYP-D3(BJ)": 4.35, "CCSD(T)": 4.3}, {"member": "e⁻ + AcOH → CH3CO⁻ + OH", "ωB97M-V": 4.26, "PBE0-D3(BJ)": 4.35, "r²SCAN-D4": 4.26, "B2GP-PLYP-D3(BJ)": 4.27, "CCSD(T)": 4.2}, {"member": "e⁻ + EtCOOH → CH3CH2CO⁻ + OH", "ωB97M-V": 4.27, "PBE0-D3(BJ)": 4.36, "r²SCAN-D4": 4.28, "B2GP-PLYP-D3(BJ)": 4.28, "CCSD(T)": 4.21}, {"member": "e⁻ + nPrCOOH → CH3CH2CH2CO⁻ + OH", "ωB97M-V": 4.24, "PBE0-D3(BJ)": 4.33, "r²SCAN-D4": 4.25, "B2GP-PLYP-D3(BJ)": 4.25, "CCSD(T)": 4.19}, {"member": "e⁻ + tBuCOOH → (CH3)3CCO⁻ + OH", "ωB97M-V": 4.12, "PBE0-D3(BJ)": 4.23, "r²SCAN-D4": 4.13, "B2GP-PLYP-D3(BJ)": 4.16, "CCSD(T)": 4.08}, {"member": "e⁻ + CF3COOH → CF3CO⁻ + OH", "ωB97M-V": 3.07, "PBE0-D3(BJ)": 3.26, "r²SCAN-D4": 3.21, "B2GP-PLYP-D3(BJ)": 3.12, "CCSD(T)": 3.07}], "agreement": {"margin": 0.05, "all methods": {"on_each_member's_sign": {"agree": 6, "disagree": 0}, "on_each_pair's_order": {"agree": 9, "disagree": 0, "too_close_to_tell": 6}}, "PBE0-D3(BJ) against ωB97M-V": {"on_each_member's_sign": {"agree": 6, "disagree": 0}, "on_each_pair's_order": {"agree": 9, "disagree": 0, "too_close_to_tell": 6}, "mean_difference": 0.113, "mean_absolute_difference_as_percent_of_the_mean_size": 2.8, "mean_absolute_difference_in_changes_between_members_as_percent_of_their_mean_size": 8.8}, "r²SCAN-D4 against ωB97M-V": {"on_each_member's_sign": {"agree": 6, "disagree": 0}, "on_each_pair's_order": {"agree": 9, "disagree": 0, "too_close_to_tell": 6}, "mean_difference": 0.0333, "mean_absolute_difference_as_percent_of_the_mean_size": 0.8, "mean_absolute_difference_in_changes_between_members_as_percent_of_their_mean_size": 11.6}, "B2GP-PLYP-D3(BJ) against ωB97M-V": {"on_each_member's_sign": {"agree": 6, "disagree": 0}, "on_each_pair's_order": {"agree": 9, "disagree": 0, "too_close_to_tell": 6}, "mean_difference": 0.03, "mean_absolute_difference_as_percent_of_the_mean_size": 0.7, "mean_absolute_difference_in_changes_between_members_as_percent_of_their_mean_size": 6.1}, "CCSD(T) against ωB97M-V": {"on_each_member's_sign": {"agree": 6, "disagree": 0}, "on_each_pair's_order": {"agree": 9, "disagree": 0, "too_close_to_tell": 6}, "mean_difference": -0.0333, "mean_absolute_difference_as_percent_of_the_mean_size": 0.9, "mean_absolute_difference_in_changes_between_members_as_percent_of_their_mean_size": 8.2}}}]}